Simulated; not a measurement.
{"formula": "V6Mo3Ru", "space_group": "P2_1/m", "property": "orbital make-up of the electronic states", "method": {"name": "r²SCAN, with Löwdin's projections of the states", "program": "our DFT code", "known_error": "In our tests on 61 crystals, our DFT code and VASP agreed within 0.05 eV on a centre and 1 point on a share nine times in ten, but another choice of orbitals often changes a share by 10 to 60% of itself, and typically moves a centre by 0.1 eV, or by 0.3 for an early metal's d and 0.7 for a metal's p."}, "notes": ["Our DFT code projects the states on free atoms' orbitals, made orthogonal by Löwdin's method, and our own script averages over energy, so counts and shares are approximate.", "A shell's centre is the mean energy of the middle 80% of its filled states, over all its element's atoms, and its marks are the means around their 10% and 90% points. Its count includes its share of the bonds, so a formally empty shell has one too.", "Energies are from the Fermi level, and states are counted down to −12 eV, or −17 for V 3d and Mo 4d. A shell may have gaps between its marks, so its centre is a mean and needn't be a level. Weight in a distant band can pull a mark far out, and the centre too.", "Densities of states are of both spins, and are converged to about 5%, except beside narrow peaks and in dips. Those at the Fermi level are averaged over about 0.1 eV, so beside a steep edge they take in its tail.", "The rest of the states lies in shells that aren't named, such as most elements' outer s, or in no orbital, as between the atoms. Most metals' empty p shells aren't projected on, so their neighbours' counts and shares take in part of that weight."], "structure": {"cell": {"a": 7.412, "b": 4.287, "c": 9.069, "beta": 105.82}, "sites": [["V", "2e", 0.0493, 0.25, 0.3984], ["V", "2e", 0.1487, 0.25, 0.7037], ["V", "2e", 0.247, 0.25, 0.9998], ["V", "2e", 0.4501, 0.25, 0.6022], ["V", "2e", 0.6515, 0.25, 0.1972], ["V", "2e", 0.853, 0.25, 0.8012], ["Mo", "2e", 0.3478, 0.25, 0.2997], ["Mo", "2e", 0.5487, 0.25, 0.8987], ["Mo", "2e", 0.7555, 0.25, 0.4977], ["Ru", "2e", 0.9495, 0.25, 0.0995]], "relaxed_in": "r²SCAN", "starting_structure": "a calculated one from the Alexandria database"}, "values": {"filled_shells": {"V 3d": {"electrons_per_atom": 3.9, "centre_eV": -1.69, "lower_mark_eV": -3.7, "upper_mark_eV": -0.4}, "Mo 4d": {"electrons_per_atom": 5.4, "centre_eV": -2.28, "lower_mark_eV": -3.9, "upper_mark_eV": -0.7}, "Ru 4d": {"electrons_per_atom": 7.3, "centre_eV": -3.15, "lower_mark_eV": -4.4, "upper_mark_eV": -1.4}}, "states_at_the_fermi_level_per_eV_per_atom": 0.61, "mean_states_per_eV_per_atom_in_ranges_from_the_fermi_level": {"−1.5 to 0 eV": 1.27, "−0.3 to 0 eV": 0.86, "0 to 0.3 eV": 0.54, "0 to 1.5 eV": 0.8}, "shares_at_the_fermi_level_percent": {"V 3d": 60, "Mo 4d": 17, "Ru 4d": 4, "the rest": 18}, "states_at_the_fermi_level_per_eV_per_atom_of_its_element": {"V 3d": 0.62, "Mo 4d": 0.36, "Ru 4d": 0.25}}, "ground_state": {"method": "r²SCAN", "program": "our DFT code", "energy_above_hull_meV_per_atom": 14, "magnetic_order": "none"}, "notes_on_the_results": {"notes": ["Within 1.5 eV of the Fermi level the density of states, per eV and atom and averaged over about 0.1 eV, is highest (1.57) at −0.85 eV. Within 1.5 eV of the Fermi level it is lowest (0.52) at +0.20 eV."]}, "run_times": {"this_property": ["Our DFT code, r²SCAN single point with density of states (20 atoms, 160 k-points, 1,080-point k-mesh for the density of states): 93 s on 16 vCPUs (AMD EPYC)."]}}